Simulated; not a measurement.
{"formula": "Sr2ScPd4Ge3", "space_group": "P-4m2", "property": "optical response and colour of a metal", "method": {"name": "r²SCAN", "program": "dft", "known_error": "In our tests on 21 metals, its reflectance near 633 nm missed the measured one by 4 percentage points in the median, but by 19 to 28 in copper, TiN and AuAl₂, and in an earlier test by 38 in VN."}, "notes": ["The spectrum is that of independent particles, without local fields or spin–orbit coupling. The free electrons' damping isn't calculated, but taken as 0.1 eV. The transitions between bands are smeared by 0.1 eV, and their lifetimes, which would smooth peaks and dips, are left out.", "A reflectance is a flat surface's at normal incidence, and the colour is that of its mirror reflection in daylight. They and ε are means over polarisations. The film is free-standing and has that mean ε, and the sunlight is AM1.5G. The sphere is far smaller than the wavelength, and a value for a range is a mean over photon energy. The dip is the lowest clear local minimum from 390 to 750 nm, and its place is only rough.", "The lowest plasmon is taken as the first energy at which ε₁ rises through zero with an ε₂ under 2, or under 5 if that zero is sharp. The strongest peak of energy loss can lie far higher. Over 8 eV ε₁ often grazes zero, so the plasmon can be many eV wide, and another zero could have counted. Its energy hasn't been tested against measurement."], "structure": {"cell": {"a": 4.317, "c": 10.89}, "sites": [["Sr", "2g", 0, 0.5, 0.2634], ["Sc", "1a", 0, 0, 0], ["Pd", "1c", 0.5, 0.5, 0.5], ["Pd", "1d", 0, 0, 0.5], ["Pd", "2g", 0, 0.5, 0.8536], ["Ge", "1b", 0.5, 0.5, 0], ["Ge", "2g", 0, 0.5, 0.6218]], "relaxed_in": "r²SCAN", "starting_structure": "a calculated one from the Alexandria database"}, "values": {"unscreened_plasma_energy_of_free_electrons_eV": 3.54, "least_unscreened_plasma_energy_over_polarisations_eV": 2.3, "polarisation_of_plasmon_and_onset": "across c", "lowest_plasmon_eV": 13.27, "interband_onset_eV": null, "reflectance_percent": {"450 nm": 49, "550 nm": 46, "633 nm": 54, "650 nm": 54}, "permittivity_at_633_nm": {"ε1": -5.5, "ε2": 11}, "dip_in_reflectance": {"wavelength_nm": 520, "reflectance_percent": 45}, "interband_ε2": {"0.5 eV": 66, "0.75 eV": 46, "1 eV": 30, "1.25 eV": 22, "1.5 eV": 18, "2 eV": 10, "3 eV": 7.7, "5 eV": 6.0}, "plasmonic_quality_−ε1/ε2_at_633_nm": 0.5, "colour_CIELAB": {"L*": 75, "a*": 5, "b*": 1, "C*": 5}, "sunlight_absorbed_by_an_opaque_piece_percent": 43, "daylight_through_a_10_nm_film_percent": 41, "width_of_hyperbolic_range_eV": 0.0, "absorption_of_a_small_sphere_in_water_um2_per_um3": {"400 to 700 nm": 24, "700 to 1350 nm": 8.2}, "mean_interband_ε2_from_800_to_2500_nm": 34}, "ground_state": {"method": "r²SCAN", "program": "dft", "energy_above_hull_meV_per_atom": 55, "magnetic_order": "none"}, "notes_on_the_results": {"notes": ["The free electrons' plasma energy is 3.54 eV (4.0 across c and 2.3 along c). The plasmon is given for light polarised across c, where the crystal conducts best. That polarisation's ε₁ first rises through zero at 1.75 eV, but with an ε₂ of 10 that is too damped to count as a plasmon. The lowest zero that is sharp, or has little loss, is the plasmon at 13.27 eV. By axis, the lowest plasmons are: none under 8 eV (a zero at 1.75 eV is too damped) across c and 7.09 eV (a zero at 0.20 eV is too damped) along c.", "Up to 8 eV, the mean ε₂ of the transitions between bands has a local peak of 8.7 at 3.9 eV. For light polarised across c, the ε₂ of the transitions between bands is already over 1 at 0.3 eV, the lowest energy that is looked at, so no onset is given. A clear window, in which it stays under 1 just above the plasmon, is looked for only where the plasmon lies under 5 eV.", "At 633 nm, by axis, ε is 0.59 + 11i across c and −18 + 12i along c. Depending on the polarisation, it reflects 42% across c and 78% along c, a contrast of 36 points.", "Between 0.5 and 5 eV, a small sphere of it in water absorbs with its most prominent peak at 3.32 eV, where its cross-section for each volume is 42 μm² per μm³ and ε is −0.60 + 4.9i for the polarisation that absorbs most. By 5 eV that cross-section has risen further, to 66. The sphere's plasmon needs ε₁ near −3.5 and a small ε₂.", "From 1.75 eV to 2.64 eV, ε₁ is negative for one polarisation and positive for another, and that is the widest of several such stretches. But to count as hyperbolic it has to be larger in size than ε₂ in both, and no such range is 0.05 eV wide. Within that stretch it comes nearest at 2.40 eV, where ε is 3.5 + 11i across c and −6.4 + 9.0i along c."]}, "run_times": {"this_property": ["r²SCAN single point with independent-particle optics (10 atoms, 294 k-points, 147-point k-mesh for the optics, 170 bands, k·p interpolation between the k-points): 1.9 min on 4 vCPUs (AMD EPYC)."]}}